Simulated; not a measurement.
{"formula": "NbAs", "space_group": "I4_1md", "property": "dilute substitutional solute", "of": {"solute": "Pd"}, "method": {"name": "r²SCAN supercell, relaxed in a fixed cell and corrected for its strain", "program": "our DFT code", "known_error": "In pure non-magnetic metals, plain r²SCAN missed 22 measured heats of solution by 0.13 eV on average and up to 0.5, 32 changes of volume by 0.6 Å³ and up to 3.8, with transition metals' the worst, and 18 bindings with a vacancy by 0.07 eV and up to 0.2, and all three heats at saturation were 0.3 to 0.7 eV too high; no compound was checked."}, "notes": ["One atom of Pd took the place of one of Nb or As in a supercell of 48 atoms that repeats every 9.8 Å, and the atoms were relaxed in the fixed cell. Each of two unlike sites was calculated.", "No site between the atoms was calculated. Each relaxation kept its starting symmetry, so a lower form with less would have been missed. Zero-point motion and the entropy of vibrations are left out."], "caution": "Some of these results are doubtful; see the notes after them.", "values": {"replaces": "Nb", "heat_of_solution_from_its_element_eV": 1.3, "chemical_potential_of_the_replaced_atom_for_that_heat_from_its_element_eV": -1.35, "heat_of_solution_at_saturation_eV": 1.82, "change_of_volume_Å3_per_solute_atom": 1.5}, "structure": {"cell": {"a": 3.458, "c": 11.763}, "sites": [["Nb", "4a", 0, 0, 0], ["As", "4a", 0, 0, 0.4178]], "relaxed_in": "r²SCAN", "starting_structure": "a measured one from the Crystallography Open Database"}, "ground_state": {"method": "r²SCAN", "program": "our DFT code", "energy_above_hull_meV_per_atom": 0, "magnetic_order": "none"}, "notes_on_the_results": {"notes": ["Its heat of solution on Nb is 1.30 eV, counted from fcc Pd (space group Fm-3m, ferromagnetic in r²SCAN, unlike the real metal; the moments lower it by about 10 meV per atom). That is for the growth of the host that favours the solute most, with a chemical potential, counted from the element at 0 K, of −1.35 eV for Nb, in equilibrium with solid NbAs₂ from the Materials Project. It would be 2.13 eV on As, in the growth that favours each. So those differences aren't site preferences. In a growth in which the host is poorest in Nb, the Pd prefers the site of Nb to that of As by 1.84 eV. In a growth in which the host is poorest in As, the Pd prefers the site of As to that of Nb by 0.18 eV. At saturation the heat on Nb is 1.82 eV, with chemical potentials, counted from the elements at 0 K, of −0.47 eV for Pd and −1.30 eV for Nb, in equilibrium with solid NbPdAs₂ (structure by analogy). That heat depends on how stable solid NbPdAs₂ really is, for which only a predicted structure was used. The higher that is, the less dissolves.", "Relaxing moves the nearest atoms: 6 As by 0.03 Å outwards on average. By the cell's stress and the host's bulk modulus, each atom of Pd would swell the crystal by 1.5 Å³, or 8% of a mean atom's volume. The Pd has next to no moment.", "Only the neutral solute was calculated. The host's bands only touch or overlap slightly, so the real crystal may have a gap, and a charged solute may then cost less.", "The remaining notes are on the crystal's structure and ground state.", "Only estimates put some other structures of this formula higher, so one may still be lower. They rest partly on a stored DFT result in ABINIT's r²SCAN, shifted by a fit to the scale of our DFT code's r²SCAN, and partly on a structure that a learned potential relaxed, and DFT didn't.", "The ground state's bands, in r²SCAN, touch or overlap only slightly, and that functional can close a real gap."]}, "run_times": {"this_property": ["Choice of a supercell: 3 s on 16 vCPUs (AMD EPYC).", "Our DFT code, r²SCAN single point, 7 runs: from 20 s (4 atoms, 2,304 k-points) to 2.5 min (48 atoms, 192 k-points) on 16 vCPUs (AMD EPYC), summing to 7.9 min.", "Our DFT code, r²SCAN relaxation in a fixed cell, 4 runs (48 atoms, 3×3×3 k-mesh): from 33 s (4 steps) to 59 s (5 steps) on 16 vCPUs (AMD EPYC), summing to 3.0 min.", "Together these used 2.9 vCPU-hours.", "Its runs, timed or not, include those on the perfect crystal, but not any shared ones behind its elements' energies and its competing phases."]}}